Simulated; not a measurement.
{"formula": "Sr2Zn3AlSn4", "space_group": "P-4m2", "property": "Bader charges", "method": {"name": "r²SCAN, with Bader's analysis of the density", "program": "our DFT code", "known_error": "In our tests on over 100 crystals, our DFT code's and VASP's mean charges of an element differed by 0.01 e in the median, and by about 0.3 e at most, in perchlorates, where our DFT code's match a calculation with all the electrons."}, "notes": ["Sites are numbered by element in the order of the structure's list, and are given only where an element's atoms differ by 0.05 e or more.", "A Bader charge is not an oxidation state: in a salt it's usually smaller, and in an alloy it also counts how the atoms share the space.", "Our own script averages the atoms' charges, and gives any maximum of the density on a bond between two like atoms of a non-metal or metalloid to those atoms.", "Electrons between the atoms, as in an electride, count as an atom's unless the density has a maximum there.", "The values leave out spin–orbit coupling."], "values": {"mean_charges_e": {"Sr": 1.42, "Zn": -0.14, "Al": 0.93, "Sn": -0.84}, "charges_of_unlike_sites_e": {"Zn1": -0.07, "Zn2": -0.17, "Sn1": -0.46, "Sn2": -0.46, "Sn3": -1.21}, "mean_basin_volumes_Å3": {"Sr": 20.9, "Zn": 19.7, "Al": 15.9, "Sn": 32.7}}, "structure": {"cell": {"a": 4.706, "c": 11.186}, "sites": [["Sr", "2g", 0, 0.5, 0.2505], ["Zn", "1a", 0, 0, 0], ["Zn", "2g", 0, 0.5, 0.6331], ["Al", "1b", 0.5, 0.5, 0], ["Sn", "1c", 0.5, 0.5, 0.5], ["Sn", "1d", 0, 0, 0.5], ["Sn", "2g", 0, 0.5, 0.8675]], "relaxed_in": "r²SCAN", "starting_structure": "a calculated one from the Alexandria database"}, "ground_state": {"method": "r²SCAN", "program": "our DFT code", "energy_above_hull_meV_per_atom": 20, "magnetic_order": "none"}, "run_times": {"this_property": ["Our DFT code, r²SCAN single point with Bader charges (10 atoms, 384 k-points): 43 s on 4 vCPUs (AMD EPYC)."]}}